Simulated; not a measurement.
{"formula": "MgNb4Ir5", "space_group": "P4/mmm", "property": "plasma frequency and Fermi velocity", "method": {"name": "r²SCAN", "program": "The DFT code and BoltzTraP2 26.3.1", "known_error": "In our tests on 28 metals, its plasma frequencies missed the measured ones by 13% in the median and were mostly too high, most of all in the magnets Fe and FeSn, at 1.7 and 2.6 times the measured."}, "notes": ["BoltzTraP2 interpolated the bands from 867 irreducible k-points. The sums over the Fermi surface are at 300 K, without spin–orbit coupling. The plasma frequency is Drude's, unscreened. All electrons are taken to have one mean free path λ, which isn't calculated. Correlations that make electrons heavier are left out."], "structure": {"cell": {"a": 2.903, "c": 18.624}, "sites": [["Mg", "1a", 0, 0, 0], ["Nb", "2g", 0, 0, 0.1921], ["Nb", "2g", 0, 0, 0.3977], ["Ir", "1d", 0.5, 0.5, 0.5], ["Ir", "2h", 0.5, 0.5, 0.0968], ["Ir", "2h", 0.5, 0.5, 0.2951]], "relaxed_in": "r²SCAN", "starting_structure": "a calculated one from the Alexandria database"}, "values": {"plasma_frequency_eV": 6.4, "rms_fermi_velocity_1e5_m_per_s": 5.74, "resistivity_times_mean_free_path_1e-16_ohm_m2": 7.49, "lowest_plasma_frequency_eV": 5.2, "highest_plasma_frequency_eV": 6.92, "resistivity_times_mean_free_path_along_best_axis_1e-16_ohm_m2": 6.26, "resistivity_times_mean_free_path_along_worst_axis_1e-16_ohm_m2": 12.3}, "ground_state": {"method": "r²SCAN", "program": "dft", "energy_above_hull_meV_per_atom": 31, "magnetic_order": "none"}, "notes_on_the_results": {"notes": ["The plasma frequency is 6.92 eV in the ab plane and 5.20 along c, with a root mean square of 6.40. On their own k-mesh, these sums have 0.75 states per eV and atom at the Fermi level.", "The resistivity times λ is 6.26 × 10⁻¹⁶ Ω m² in the ab plane and 12.3 along c, with a harmonic mean of 7.49."]}, "run_times": {"this_property": ["r²SCAN single point with band energies (10 atoms, 392 k-points, bands at 63 k-points): 22 s on 4 vCPUs (AMD EPYC).", "r²SCAN single point with band energies, 6 runs (10 atoms, 392 k-points): from 11 s (bands at 155 k-points) to 28 s (bands at 867 k-points) on 16 vCPUs (AMD EPYC), summing to 1.7 min.", "BoltzTraP2, band interpolation and Boltzmann transport, 4 runs (10 atoms, 14 bands): from 13 s (63 irreducible k-points) to 17 s (867 irreducible k-points) on 4 vCPUs (AMD EPYC), summing to 59 s.", "Together these used 32 vCPU-minutes."]}}